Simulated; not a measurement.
{"formula": "VNi6Ir2", "space_group": "C2/m", "property": "relaxed structure and formation energy", "method": {"name": "r²SCAN", "program": "dft", "known_error": "On magnetic metals in our tests, it missed measured formation enthalpies by 0.08 eV per atom and volumes by 2% on average. Its competing phases and elements may have used any of our builds. Put on one zero, their energies agreed within 0.13 meV per atom in nine of ten, but about one magnetic run in fifty ended in another state."}, "notes": ["A learned potential took the relaxation's first steps, and DFT finished it. No distortion of lower symmetry was looked for, except any that an order of spins or orbitals brings, so the crystal may be unstable against one.", "The values with spin–orbit coupling rest on a further run, with no atom moved and the spins started along c. All the others leave it out.", "The hull is built from a list of measured and predicted phases of these elements, in the same method. Most of those were relaxed by a learned potential and then loosely by DFT, which in a few left the potential's cell as it was.", "In our tests the cohesive energies of 22 transition metals missed by 0.4 eV per atom on average, and a compound carries its elements' errors in proportion.", "The states at the Fermi level are averaged over about 0.1 eV.", "A label such as Ni1 counts that element's sites, in the structure's order.", "The formation energy is relative to bcc V, ferromagnetic fcc Ni and fcc Ir.", "Our list of phases has no other structure of this formula, so none was compared.", "r²SCAN can give a metal moments that are too large, or that the real one lacks, and can choose the wrong order."], "values": {"formation_energy_eV_per_atom": -0.138, "energy_above_hull_meV_per_atom": 59, "cohesive_energy_eV_per_atom": 5.34, "band_gap_eV": 0.0, "states_at_fermi_level_per_eV_per_atom": 0.86, "unenhanced_sommerfeld_coefficient_mJ_per_K2_per_mol_of_atoms": 2.02, "density_g_per_cm3": 12.46, "volume_Å3_per_atom": 11.66, "magnetic_order": "ferrimagnetic", "kind_of_order_is_decided_in_this_method": true, "net_moment_μB_per_formula_unit": 3.69, "formation_energy_with_spin_orbit_eV_per_atom": -0.141, "band_gap_with_spin_orbit_eV": 0.0, "states_at_fermi_level_with_spin_orbit_per_eV_per_atom": 0.89, "dimensions_of_bonding": 3, "is_polar": false, "nearest_neighbours_Å": {"Ni–Ni": 2.46, "V–Ir": 2.51}, "neighbours": {"V": "4 Ir at 2.51 Å and 8 Ni (2 at 2.56 and 6 at 2.57 Å) [cuboctahedron]", "Ni1": "7 Ni at 2.46 to 2.68 Å, 1 V at 2.56 Å and 4 Ir (2 at 2.57 and 2 at 2.60 Å) [cuboctahedron]", "Ni2": "8 Ni (2 at 2.50, 5 at 2.53 and 1 at 2.60 Å), 3 Ir at 2.55 Å and 1 V at 2.57 Å [cuboctahedron]", "Ni3": "8 Ni at 2.46 to 2.53 Å, 2 Ir at 2.56 and 2.57 Å and 2 V at 2.57 Å [cuboctahedron]", "Ir": "2 V at 2.51 Å, 9 Ni at 2.55 to 2.60 Å and 1 Ir at 2.63 Å [cuboctahedron]"}, "shortest_distances_of_other_pairs_Å": {"V–V": 3.55}, "lowest_mixture_of_other_formulas": [{"formula": "Ni", "share_of_atoms": 0.556}, {"formula": "VIr3", "space_group": "P6_3/mmc", "share_of_atoms": 0.296, "formation_energy_eV_per_atom": -0.554, "structure_is_from": "the Materials Project"}, {"formula": "VNi3", "space_group": "I4/mmm", "share_of_atoms": 0.148, "formation_energy_eV_per_atom": -0.223, "structure_is_from": "the Materials Project"}], "energy_above_that_mixture_meV_per_atom": 59}, "structure": {"cell": {"a": 10.9, "b": 3.55, "c": 5.73, "beta": 108.8}, "sites": [["V", "2a", 0, 0, 0], ["Ni", "4i", 0.116, 0, 0.6771], ["Ni", "4i", 0.2246, 0, 0.3335], ["Ni", "4i", 0.3296, 0, 0.9984], ["Ir", "4i", 0.4444, 0, 0.6726]], "relaxed_in": "r²SCAN", "before_relaxation": {"source": "a calculated one from the Alexandria database", "space_group": "C2/m", "cell": {"a": 10.911, "b": 3.593, "c": 5.795, "beta": 108.54}, "sites": [["V", "2a", 0, 0, 0], ["Ni", "4i", 0.1154, 0, 0.6769], ["Ni", "4i", 0.2239, 0, 0.3341], ["Ni", "4i", 0.3309, 0, 0.9988], ["Ir", "4i", 0.445, 0, 0.6725]]}}, "notes_on_the_results": {"notes": ["The VIr₃ in the mixture lies 19 meV per atom below a measured form, which is in space group Pm-3m (COD 1538096)."]}, "run_times": {"relaxation_and_ground_state": ["The learned potential PET-OMat, first guess at the structure, which DFT may not use (9 atoms): 11 s on 4 vCPUs (AMD EPYC).", "r²SCAN single point (9 atoms, 100 k-points, spin-polarised): 68 s on 4 vCPUs (Intel Xeon).", "r²SCAN relaxation, 2 runs (spin-polarised): 20 s (9 atoms, 392 k-points, 7 steps) and 35 s (18 atoms, 192 k-points, 5 steps) on 16 vCPUs (AMD EPYC).", "r²SCAN single point (9 atoms, 432 k-points, light settings): 22 s on 4 vCPUs (Intel Xeon).", "r²SCAN single point, 67 runs (spin-polarised): from 6 s (9 atoms, 432 k-points, light settings) to 56 s (18 atoms, 480 k-points) on 16 vCPUs, summing to 18 min.", "r²SCAN single point with band energies, 2 runs (9 atoms, 972 k-points, bands at 293 k-points, spin-polarised): 31 to 32 s each on 16 vCPUs (AMD EPYC).", "r²SCAN single point with density of states (9 atoms, 225 k-points, 1,800-point k-mesh for the density of states, spin-polarised): 24 s on 16 vCPUs (AMD EPYC).", "r²SCAN+SOC single point with density of states (9 atoms, 225 k-points, 1,800-point k-mesh for the density of states): 71 s on 16 vCPUs (AMD EPYC).", "Together these used 5.7 vCPU-hours."]}}